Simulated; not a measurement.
{"film": "amorphous In–Ga–Zn oxide (In:Ga:Zn = 1:3:6)", "defect": "an oxygen vacancy", "method": "Plane-wave PAW DFT in VASP 6.6.1, with the potentials In_d, Ga_d_GW, Zn, O and H, at 450 eV, in a periodic amorphous cell of about 72 metal atoms, made self-consistent at the one k-point (¼, ¼, ¼). Each run begins with a rough one in PBEsol, which in a charged cell gives a BRMIX warning, as it starts from neutral atoms. Every run is a single point at a structure that r²SCAN relaxed in our DFT code, in a cell that a learned potential had quenched. A defect's structure is a minimum from a search about one site. It needn't be the lowest there, nor its charge the stable one. The cell has one defect for about 100 O, and a uniform background cancels any charge. Its O are matched to the perfect film's by the least movement, which also names any vacant site, and a distance from the defect is from the nearest of that site and its H. r²SCAN and LAK are meta-GGAs, and HSE06 is a screened hybrid. A shift is a core electron's binding energy, as XPS sees it, less its element's mean in the perfect cell. An initial-state shift has no hole, and is that of the depth of r²SCAN's 1s level, for the metals too. A shift with the hole comes from the cost in total energy of taking an electron from one atom's O 1s, In 3d, Ga 2p or Zn 2p shell and out of the cell, while the valence electrons relax, without spin, and the atoms and the other core electrons are held. That cost less the 1s level's depth is set against its mean over eight O, or two atoms of that metal, drawn at random from the perfect cell, and the difference is added to the initial-state shift. A defect's cell is aligned with the perfect one on the levels of the half of the atoms that lie furthest from the defect. The atoms described are any hydroxyl's O, the nearest metal to any H on metal and, where electrons are trapped, the nearby metal or pair of metals whose spheres gain most s electrons in r²SCAN. Beside an H, those must also match the metals that hold the electrons in our DFT code. If that leaves no O or no metal, the most changed one is added, which is that within 4 Å whose 1s level the defect moves most, up or down. In, Ga and Zn count as bonded to O within 2.65, 2.35 and 2.5 Å, and to H within 2.45, 2.2 and 2.25, and H to O within 1.3.", "film's_making": "The film is modelled by 8 cubic, periodic and stoichiometric cells of 154 atoms, with no surface and no hydrogen of their own. A learned potential cooled each from a melt, at 10 K/ps from 1,900 to 700 K, at no pressure. r²SCAN relaxed the cells to zero pressure, though a cube keeps a shear stress of about 1 GPa, and aged them: it put a vacancy (neutral, and +2) or a proton at each O, or a hydride beside each metal atom, relaxed, undid that and relaxed again, and kept any form that was over 0.04 eV lower with no O–O or metal–metal bond. A wider search can still find lower ones. A sputtered or ALD film isn't made so, and its structure may differ.", "known_errors": "An initial-state shift can have the wrong sign beside a defect: in our first 450 or so defects, r²SCAN's hole added 0.4 to 1.0 eV at a hydroxyl, and took 0.3 to 1.0 eV from a metal with trapped electrons, 0.2 ± 0.1 from a hydride's metal and 0.1 ± 0.2 from an O beside a vacancy. Beside a charged defect that was alone, with no free carriers, the shifts would be roughly 0.2 eV higher for each positive charge and lower for each negative one, which can be 100% of them, and that isn't added. The few drawn atoms leave the zero of the shifts with a hole unsure by about 0.04 eV, or 8% of a shift of 0.5 eV. In five defects' cells, a cutoff of 600 eV or four k-points moved r²SCAN's shifts by at most 0.01 eV, or 2% of their mean size. Between gases, such shifts were within about 5% of those of PySCF with all electrons, though each metal had only two or three gases. No larger cell was tried, and no second code has repeated a film.", "lab_check": "Against hydroxyls' measured O 1s shifts in eight crystalline hydroxides and oxyhydroxides, r²SCAN's were 14% (0.16 eV) off on average, mostly too small, which passes our bar of 25%. LAK's and HSE06's were 12% off. In amorphous InGaZnO₄, ZnGa₂O₄ and ZnAl₂O₄, seven separations of O 1s from a metal's line, less the same in that metal's own oxide, were 92% (0.23 eV) off in r²SCAN, which misses that bar, though the sources themselves scatter by 0.1 to 0.3 eV. The shifts of metal–metal bonds in GaSe and InSe had the right sign and were 33% too small, but are too few for a test. No shift at a vacancy or a hydride was checked.", "series": "XPS shifts: oxygen vacancies in amorphous In–Ga–Zn oxide (In:Ga:Zn = 1:3:6)", "cell": {"name": "cell 2, site 146", "atoms_with_no_defect": "In7 Ga21 Zn42 O84", "side_Å": 12.38, "film's_density_g/cm³": 5.44}, "charge": "+2", "metals_about_the_vacant_site_in_the_perfect_film": "GaZn3", "atoms_within_4_Å_of_the_defect_or_described_below,_by_their_numbers_in_this_cell,_xyz_in_Å": "the vacant site: 0.00 0.00 0.00; O 141: 0.56 -1.05 1.51; Zn 53: 1.13 -1.70 -0.25; O 116: -0.12 1.88 1.46; O 104: -0.68 -2.06 -0.98; Zn 39: -2.19 -0.89 -0.38; Ga 8: 0.83 0.58 2.28; O 72: 2.43 -0.32 -0.92; O 134: -2.56 1.10 -0.46; Ga 13: -1.60 2.32 0.47; Zn 42: 0.91 2.53 -1.67; Ga 22: 3.09 1.05 0.22; O 110: -2.40 -1.66 1.51; Zn 64: -0.49 -2.34 2.36; O 99: 2.65 0.69 1.98; O 100: 1.10 1.24 -3.01; O 94: -0.44 3.42 -0.62; O 128: 2.45 2.70 -0.28; Ga 10: -0.97 -2.09 -2.85; Ga 20: 2.59 0.23 -2.73; O 103: -2.79 1.23 2.54", "about_this_form": ["This form is a minimum in r²SCAN, but not in HSE06. Relaxing it in HSE06 in our DFT code led to another structure, with a move of 1.2 Å and a formation energy about 0.3 eV lower. All values here, HSE06's included, are at r²SCAN's structure.", "The film doesn't go back once this defect is undone, so its changes include a lasting rearrangement."], "atoms": [{"line": "O 1s of atom 110", "is": "the most changed O within 4 Å", "neighbours_(and_how_many_O_each_metal_has)": "Ga at 1.83 Å (4 O), Zn at 2.05 Å (4 O), Zn at 2.20 Å (4 O), In at 2.24 Å (5 O)", "from_the_defect_Å": 3.28, "in_the_perfect_film": "Ga at 1.80 Å (4 O), Zn at 1.96 Å (5 O), In at 2.14 Å (5 O)", "moved_from_there_Å": 0.4, "initial-state_shift_in_r²SCAN_eV": 0.27, "of_which_the_change_from_the_perfect_film_eV": 0.7, "shift_with_the_hole_eV": {"r²SCAN": 0.11, "LAK": 0.11, "HSE06": 0.13}}, {"line": "Zn 2p of atom 53", "is": "the most changed metal within 4 Å", "neighbours": "O at 1.96, 1.98, 2.01 and 2.05 Å; nearest metal Zn at 3.05 Å", "from_the_defect_Å": 2.05, "in_the_perfect_film": "O at 1.94, 1.99, 2.08 and 2.09 Å; nearest metal Zn at 3.17 Å", "moved_from_there_Å": 0.36, "initial-state_shift_in_r²SCAN_eV": 0.02, "of_which_the_change_from_the_perfect_film_eV": -0.59, "shift_with_the_hole_eV": {"r²SCAN": 0.09, "LAK": 0.05, "HSE06": 0.13}}], "other_atoms_within_4_Å": {"columns": "the atom (and its neighbours), its distance from the defect in Å, its initial-state shift in r²SCAN, and the change in that from the perfect film, in eV", "rows": ["O 141 (GaZn2) 1.92 -0.36 -0.15", "O 116 (InGa2, was InGa2Zn) 2.38 0.02 -0.28", "O 104 (GaZn3) 2.38 0.24 0.07", "Zn 39 (4 O, was 5 O) 2.39 0.10 0.38", "Ga 8 (4 O) 2.49 -0.15 -0.10", "O 72 (Ga2Zn2) 2.62 0.51 -0.06", "O 134 (GaZn2) 2.82 0.08 0.39", "Ga 13 (4 O, was 5 O) 2.86 -0.03 -0.02", "Zn 42 (4 O) 3.17 0.05 -0.34", "Ga 22 (4 O) 3.27 0.30 -0.07", "Zn 64 (4 O) 3.35 0.14 -0.23", "O 99 (InGa2) 3.38 0.38 -0.17", "O 100 (GaZn2) 3.43 -0.49 -0.22", "O 94 (In2GaZn) 3.51 -0.09 -0.08", "O 128 (InGa2Zn) 3.65 0.78 0.21", "Ga 10 (4 O) 3.67 -0.43 -0.21", "Ga 20 (4 O) 3.76 -0.34 -0.15", "O 103 (GaZn2, was Ga2Zn2) 3.97 0.07 -0.10"]}, "initial-state_shifts_in_r²SCAN_of_the_cell's_83_O": {"mean_change_from_the_perfect_film_of_the_11_within_4_Å_eV": 0.03, "greatest_eV": {"here": 0.9, "at_the_same_sites_in_the_perfect_film": 0.78}, "number_over_+0.8_eV": {"here": 1, "at_the_same_sites_in_the_perfect_film": 0}}, "rough_addition_to_the_shifts_beside_the_defect_if_it_were_alone,_with_no_background_or_free_carriers,_as_a_point_charge_in_the_film's_calculated_static_permittivity_eV": 0.46, "mean_seconds_for_one_hole_on_16_vCPUs,_with_the_last_two_starting_from_r²SCAN's_orbitals": {"the start in PBEsol": 178, "r²SCAN": 282, "LAK": 362, "HSE06": 2369}, "run_times": ["r²SCAN ground state, with core levels and field gradients, in VASP, 2 runs (153 to 154 atoms): 354 to 357 s each on 16 vCPUs (Intel Xeon).", "single points with a core hole in r²SCAN, then LAK, then HSE06, in VASP, 2 runs (153 atoms): 3,045 to 3,340 s each on 16 vCPUs (AMD EPYC).", "LAK ground state, with core levels and field gradients, in VASP (153 atoms): 559 s on 16 vCPUs (AMD EPYC).", "HSE06 ground state, with core levels and field gradients, in VASP (153 atoms): 3,351 s on 16 vCPUs (AMD EPYC)."]}